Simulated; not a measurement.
{"formula": "Ce2IrIn8", "space_group": "P4/mmm", "property": "altermagnetism and spin splitting", "method": {"name": "r²SCAN", "program": "dft", "known_error": "Its classing of a given order agreed with a second analysis for all 137 antiferromagnets in our tests, so it is as sure as the calculated order and structure."}, "notes": ["These values belong to the calculated collinear order, which may well not be the real one, and another order would have others.", "The values leave out spin–orbit coupling.", "The remaining notes are on the crystal's structure and ground state.", "r²SCAN leaves the 4f electron of trivalent Ce at the Fermi level, which can make an insulator a metal. A partly filled 4f shell has several states in r²SCAN, and a calculation can end in one that is up to 0.1 eV per atom above the lowest.", "r²SCAN can give a metal moments that are too large, or that the real one lacks, and can choose the wrong order."], "values": {"is_altermagnet": false, "largest_spin_moment_within_a_sphere_μB": 0.96}, "structure": {"cell": {"a": 4.705, "c": 12.192}, "sites": [["Ce", "2g", 0, 0, 0.3063], ["Ir", "1a", 0, 0, 0], ["In", "2e", 0, 0.5, 0.5], ["In", "2h", 0.5, 0.5, 0.3057], ["In", "4i", 0, 0.5, 0.1204]], "relaxed_in": "r²SCAN", "starting_structure": "a measured one from the Crystallography Open Database"}, "ground_state": {"method": "r²SCAN", "program": "dft", "energy_above_hull_meV_per_atom": 0, "magnetic_order": "antiferromagnetic"}, "notes_on_the_results": {"notes": ["In the calculated order, spins are opposed in all of the Ce–Ce pairs at 4.70 Å and in all at 4.72 Å. The real crystal's pattern can be another.", "It isn't an altermagnet, since a translation takes one spin's atoms to the other's, which makes the two spins' bands the same at every k-point. None of the orders that were searched is one."]}}